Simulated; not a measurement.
{"formula": "La4CoTe2", "space_group": "I4/mmm", "property": "relaxed structure and formation energy", "method": {"name": "r²SCAN+rVV10", "program": "dft"}, "notes": ["A learned potential took the relaxation's first steps, and DFT finished it. No distortion of lower symmetry was looked for, except any that an order of spins or orbitals brings, so the crystal may be unstable against one.", "The values with spin–orbit coupling rest on a further run, with no atom moved. All the others leave it out.", "The hull is built from a list of measured and predicted phases of these elements, in the same method. Most of those were relaxed by a learned potential and then loosely by DFT, which in a few left the potential's cell as it was.", "In our tests the cohesive energies of 22 transition metals missed by 0.4 eV per atom on average, and a compound carries its elements' errors in proportion.", "The states at the Fermi level are averaged over about 0.1 eV.", "A label such as La1 counts that element's sites, in the structure's order.", "Our list of phases has no other structure of this formula, so none was compared."], "values": {"formation_energy_eV_per_atom": -0.993, "energy_above_hull_meV_per_atom": 86, "cohesive_energy_eV_per_atom": 4.84, "band_gap_eV": 0.0, "states_at_fermi_level_per_eV_per_atom": 0.71, "unenhanced_sommerfeld_coefficient_mJ_per_K2_per_mol_of_atoms": 1.67, "density_g_per_cm3": 6.82, "volume_Å3_per_atom": 30.27, "magnetic_order": "none", "formation_energy_with_spin_orbit_eV_per_atom": -0.988, "band_gap_with_spin_orbit_eV": 0.0, "states_at_fermi_level_with_spin_orbit_per_eV_per_atom": 0.71, "dimensions_of_bonding": 3, "is_polar": false, "nearest_neighbours_Å": {"La–Co": 2.43, "La–Te": 3.35}, "neighbours": {"La1": "2 Co at 2.43 Å (180° apart), 8 La (4 at 3.44 and 4 at 3.94 Å) and 4 Te at 3.50 Å", "La2": "1 Co at 3.10 Å, 5 Te (1 at 3.35 and 4 at 3.48 Å) and 4 La at 3.94 Å", "Co": "6 La (4 at 2.43 and 2 at 3.10 Å) [octahedron, uneven bonds]", "Te": "9 La (1 at 3.35, 4 at 3.48 and 4 at 3.50 Å)"}, "lowest_mixture_of_other_formulas": [{"formula": "La3CoTe", "space_group": "Pnma", "share_of_atoms": 0.714, "formation_energy_eV_per_atom": -0.774, "structure_is_by_analogy": true}, {"formula": "LaTe", "space_group": "Fm-3m", "share_of_atoms": 0.286, "formation_energy_eV_per_atom": -1.842, "structure_is_from": "the Materials Project"}], "energy_above_that_mixture_meV_per_atom": 86}, "structure": {"cell": {"a": 4.86, "c": 17.942}, "sites": [["La", "4c", 0, 0.5, 0], ["La", "4e", 0, 0, 0.1726], ["Co", "2a", 0, 0, 0], ["Te", "4e", 0, 0, 0.3594]], "relaxed_in": "r²SCAN+rVV10", "before_relaxation": {"source": "a calculated one from the Alexandria database", "space_group": "I4/mmm", "cell": {"a": 4.93, "c": 17.863}, "sites": [["La", "4c", 0, 0.5, 0], ["La", "4e", 0, 0, 0.1718], ["Co", "2a", 0, 0, 0], ["Te", "4e", 0, 0, 0.3596]]}}, "notes_on_the_results": {"notes": ["Through its 4 Te, La1 shares edges with 10 La, and corners with 12 La (La–Te–La 127 to 136°). Through its 5 Te, La2 shares edges with 12 La, and corners with 16 La (La–Te–La 127 to 161°). That count leaves out Co.", "The formation energy is relative to double hcp La, ferromagnetic fcc Co (lower in r²SCAN+rVV10 than its usual form) and trigonal Te.", "No lower state came from starting with parallel or opposed spins."], "on_the_method": {"known_error": "On compounds with a large volume per atom in our tests, it missed measured formation enthalpies by 0.06 eV per atom and volumes by 1.7% on average. Its competing phases and elements may have used any of our builds. Put on one zero, their energies agreed within 0.13 meV per atom in nine of ten, but about one magnetic run in fifty ended in another state."}}, "run_times": {"relaxation_and_ground_state": ["The learned potential PET-OMat, first guess at the structure, which DFT may not use (7 atoms): 9 s on 4 vCPUs (AMD EPYC).", "r²SCAN+rVV10 single point, 8 runs (7 atoms): from 7 s (243 k-points, light settings) to 40 s (75 k-points, spin-polarised) on 4 vCPUs, summing to 2.7 min.", "r²SCAN+rVV10 single point, 4 runs (14 atoms, 128 k-points, spin-polarised, light settings): 18 to 37 s each on 16 vCPUs (Intel Xeon), summing to 1.9 min.", "r²SCAN+rVV10 relaxation (7 atoms, 243 k-points, 6 steps): 11 s on 16 vCPUs (Intel Xeon).", "r²SCAN+rVV10 single point with band energies (7 atoms, 243 k-points, bands at 127 k-points): 10 s on 16 vCPUs (Intel Xeon).", "r²SCAN+rVV10 single point with density of states (7 atoms, 147 k-points, 1,176-point k-mesh for the density of states): 14 s on 16 vCPUs (Intel Xeon).", "r²SCAN+rVV10+SOC single point with density of states (7 atoms, 147 k-points, 1,176-point k-mesh for the density of states): 48 s on 16 vCPUs (Intel Xeon).", "Together these used 64 vCPU-minutes."]}}